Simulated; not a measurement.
{"material": "amorphous SiO₂/largely crystalline HfO₂ with an oxide layer of Zr, at 10.9×10¹⁴ cations/cm²", "family": "thinner and thicker dipole layers between amorphous silica and largely crystalline hafnia", "design": {"dopant": "Zr", "codopant": null, "share": 50, "cations": 12}, "added_cations_1e14_per_cm2": {"Zr": 10.88}, "method": "Learned potentials made this structure. NEP89 quenched the two films, and PET-MAD relaxed them, and then, with every mass set to 25 u, melted the middle of the stack at 5000 K, held it at 3200 K for 4.5 ps, cooled it to 1400 K in 9 ps and then to 100 K, and relaxed it. r²SCAN at 500 eV (PAW, Γ point, dipole correction) then relaxed it for up to 12 steps, towards 0.12 eV/Å. Atoms tagged 0 stayed where the potentials put them, and those tagged 2 moved as one body. The undoped stacks' and crystalline oxides' values were calculated beforehand in the DFT code, with the same PAW files. A threshold shift is the vacuum step of a blank, which is the same stack with a layer of HfO₂, less this stack's. The blank's layer has as many cations as this one. What HSE06 adds to the blank is taken from a blank with eight. No cell was tested for whether bonds still join the silica to the hafnia.", "check_against_measurements": "At this dose the method failed its check. With La, Al and Y, mean shifts from the blank were 0.37 V off, where predicting no shift gives 0.29, though the three came out in the measured order. From the stack with no layer, which wasn't the check's zero, they were 0.20 V off. The measured values were interpolated or scaled from other doses, and the other elements and quantities are unchecked at this one. No measured shift was compared for Zr.", "limits": "There is no silicon channel, gate metal or fixed charge, and the layer was put at the interface by hand. The potentials have no explicit long-range electrostatics. PET-MAD's energies favour large dipoles more than r²SCAN's do, so it probably exaggerates differences between layers. The slab's free faces can set its gap. The melt's height is fixed by an assumed volume for each oxide, which the added thickness mostly repeats.", "note": "This is one small glass. Its step scatters from glass to glass by 0.6 to 1.2 V, depending on the layer, so only the mean of many is a prediction. A state's shares are as the DFT code divides it among the atoms, and another division would give other shares.", "zero_of_the_shifts": "The blank only adds HfO₂ to HfO₂, which should shift nothing, yet its vacuum step lies 0.41 ± 0.05 V from that of the stack with no layer, for an unknown cause. So the zero of these shifts is unsure by about that much, and those from the blank were mostly more negative than the measured ones. This layer's mean shift is negative from the blank and positive from the stack with no layer, so the calculation doesn't show which way it moves a threshold.", "threshold_shift_of_all_cells_V": {"mean": -0.118, "standard_error": 0.066, "cells": 128, "mean_from_the_stack_with_no_layer": 0.292}, "r2SCAN": {"vacuum_step_hafnia_less_silica_eV": -1.653, "slab_gap_eV": 3.751, "highest_filled_state_shares": {"O": 0.96, "Si": 0.0, "Hf": 0.04, "Zr": 0.0}, "lowest_empty_state_shares": {"O": 0.35, "Si": 0.0, "Hf": 0.08, "Zr": 0.57}, "threshold_shift_V": -0.371, "largest_force_left_eV_per_angstrom": 0.08, "dopants": {"Zr": {"effective_coordination_number": 5.39, "oxygen_bond_angstrom": 2.094, "share_of_its_oxygens_on_Si": 0.27, "share_of_its_oxygens_on_Hf": 0.49}}, "Si_O_Si_bridges": 43, "oxygens_on_one_Si": 10, "O_O_bonds": 0}, "structure_from_the_learned_potentials": {"cell_angstrom": [10.5, 10.5, 31.0], "elements": "O Si Si Si O O O Si O O O O O O O Si O O Si Si O O Si O O Si O O Si O Si O Si O Si O O O Si O O O O O Si Si O O O Si O O O O Si O O Si O O O O O Si O Si O Si Si Si O O O O O Hf O Hf O O Hf Hf Hf Hf Hf O O O Hf O O O O Hf O Hf O O O O O O O O O O O O O Hf O Hf Hf O Hf Hf O O O O Hf Hf O O O Hf O O Hf O Hf Hf Hf O O O Hf O O O O Hf O O Zr O O Zr O O O O Zr O Zr O Zr O O Zr Zr O O O O Zr O O O Zr O O Zr O Zr O Zr O O O", "tags": "111010100110101011000100100011101000011111101111011010101000010100111010111121111111212121222221221212221222122122211111211122211122221122122121111111111111111111111111111111111111", "positions_angstrom": [[3.468, 7.031, 18.317], [7.405, 8.915, 10.655], [2.74, 6.995, 12.9], [6.634, 8.382, 7.737], [3.708, 3.298, 13.255], [3.826, 2.789, 9.052], [8.356, 7.6, 10.487], [9.465, 2.589, 8.504], [0.504, 2.255, 8.041], [8.793, 3.781, 13.946], [0.087, 8.302, 11.319], [0.215, 10.23, 7.998], [6.481, 8.589, 11.963], [9.564, 5.928, 6.317], [8.04, 10.398, 10.907], [0.152, 10.073, 6.363], [1.169, 3.437, 11.124], [6.378, 1.83, 9.887], [8.408, 1.641, 6.068], [4.251, 2.934, 7.512], [5.741, 6.997, 7.738], [4.329, 0.757, 13.878], [5.97, 5.375, 7.659], [7.142, 5.053, 6.596], [7.471, 4.706, 11.683], [5.689, 0.572, 6.33], [8.088, 7.968, 7.193], [10.138, 7.206, 8.628], [0.986, 1.868, 11.568], [1.619, 8.047, 13.352], [6.206, 4.99, 10.677], [8.391, 1.663, 7.702], [4.908, 2.455, 10.266], [6.766, 9.087, 9.179], [2.854, 0.858, 6.375], [1.548, 0.157, 5.703], [4.211, 0.313, 5.66], [1.143, 0.954, 10.226], [9.916, 7.211, 10.267], [9.668, 7.185, 13.658], [5.123, 3.86, 11.055], [0.672, 4.796, 13.266], [2.326, 5.939, 11.718], [4.683, 4.481, 7.213], [0.074, 8.35, 12.976], [5.528, 7.297, 12.278], [5.616, 6.461, 10.875], [9.051, 2.234, 10.038], [3.076, 2.492, 6.45], [7.748, 1.49, 10.721], [10.386, 5.739, 10.799], [6.43, 4.784, 9.095], [10.159, 9.77, 13.69], [9.149, 4.119, 8.108], [7.586, 3.601, 12.873], [2.651, 0.53, 7.986], [4.015, 7.863, 12.442], [9.586, 7.378, 7.094], [9.504, 0.503, 5.669], [8.792, 3.213, 5.669], [6.974, 1.133, 5.479], [4.286, 1.45, 11.337], [6.045, 9.573, 6.824], [3.658, 1.743, 12.803], [5.433, 1.809, 7.366], [8.686, 4.574, 6.614], [10.163, 1.58, 12.481], [10.129, 0.908, 13.975], [1.007, 4.955, 11.7], [1.196, 0.878, 8.619], [8.67, 1.031, 14.79], [10.424, 8.464, 6.197], [8.395, 2.596, 21.916], [3.675, 3.649, 15.883], [2.153, 4.834, 20.583], [6.13, 0.93, 18.336], [10.138, 1.347, 23.706], [3.859, 4.863, 21.484], [6.158, 9.93, 19.691], [7.408, 5.197, 20.976], [6.714, 3.403, 21.107], [7.741, 6.92, 20.195], [10.075, 9.028, 21.255], [6.689, 9.925, 21.61], [6.638, 5.126, 25.094], [1.355, 2.457, 21.793], [4.89, 9.078, 25.459], [4.878, 3.062, 21.917], [4.89, 7.71, 23.988], [7.024, 2.154, 19.603], [3.134, 3.875, 23.508], [6.638, 6.594, 23.7], [10.142, 3.875, 23.512], [10.138, 5.124, 25.097], [3.136, 1.346, 23.703], [10.04, 1.572, 21.406], [4.886, 3.829, 25.459], [1.391, 9.074, 25.46], [4.932, 4.454, 19.815], [10.137, 6.594, 23.704], [8.616, 0.008, 21.752], [1.39, 3.828, 25.471], [1.388, 1.017, 25.521], [8.388, 1.021, 25.52], [1.111, 7.675, 21.55], [8.385, 6.272, 25.518], [6.645, 3.873, 23.511], [4.889, 1.019, 25.513], [3.875, 6.774, 20.897], [4.889, 2.46, 23.988], [6.646, 9.123, 23.505], [1.786, 2.947, 19.745], [1.388, 7.709, 23.986], [1.387, 6.271, 25.518], [8.389, 7.711, 23.986], [2.016, 6.993, 19.871], [6.464, 4.032, 16.952], [10.105, 9.815, 16.788], [0.804, 6.875, 16.08], [3.192, 9.184, 20.208], [10.138, 10.371, 25.092], [2.99, 0.082, 21.661], [0.986, 10.44, 21.86], [4.601, 2.164, 18.148], [3.14, 6.595, 23.704], [6.641, 10.375, 25.09], [10.14, 9.124, 23.504], [8.538, 7.812, 21.885], [4.881, 8.226, 19.466], [6.365, 7.159, 18.574], [1.388, 2.462, 23.995], [8.39, 2.464, 23.993], [3.138, 10.371, 25.09], [8.394, 3.829, 25.47], [2.486, 3.866, 18.113], [8.372, 7.786, 16.495], [3.137, 5.124, 25.095], [6.642, 1.346, 23.701], [10.143, 0.293, 19.817], [4.89, 6.271, 25.521], [8.392, 9.078, 25.462], [4.543, 4.058, 17.828], [3.138, 9.123, 23.503], [9.334, 8.134, 19.488], [4.632, 4.67, 14.351], [1.238, 1.592, 17.966], [7.526, 2.14, 12.189], [7.036, 6.192, 16.902], [2.834, 1.194, 19.954], [1.426, 8.72, 18.452], [4.564, 9.828, 17.878], [0.552, 4.19, 16.253], [9.902, 4.475, 17.951], [8.41, 5.733, 18.473], [4.621, 10.3, 15.546], [10.288, 3.077, 19.6], [2.644, 10.426, 18.291], [4.944, 0.231, 22.014], [3.387, 8.659, 15.692], [9.745, 0.89, 17.995], [1.952, 2.586, 16.226], [2.109, 1.351, 12.601], [6.242, 9.086, 15.33], [8.984, 2.635, 17.243], [8.611, 5.052, 16.09], [7.954, 9.805, 15.854], [0.566, 6.096, 18.69], [5.76, 6.24, 13.482], [2.99, 0.77, 16.427], [7.676, 2.927, 15.693], [6.387, 3.567, 14.038], [7.901, 10.492, 17.742], [10.211, 7.891, 17.585], [0.698, 1.597, 14.974], [2.96, 6.956, 16.284], [4.922, 5.918, 16.323], [10.151, 5.53, 14.749], [6.364, 1.174, 16.177], [3.083, 6.119, 14.27], [6.128, 7.974, 21.098]]}, "structure_after_r2SCAN": {"cell_angstrom": [10.5, 10.5, 31.0], "elements": "O Si Si Si O O O Si O O O O O O O Si O O Si Si O O Si O O Si O O Si O Si O Si O Si O O O Si O O O O O Si Si O O O Si O O O O Si O O Si O O O O O Si O Si O Si Si Si O O O O O Hf O Hf O O Hf Hf Hf Hf Hf O O O Hf O O O O Hf O Hf O O O O O O O O O O O O O Hf O Hf Hf O Hf Hf O O O O Hf Hf O O O Hf O O Hf O Hf Hf Hf O O O Hf O O O O Hf O O Zr O O Zr O O O O Zr O Zr O Zr O O Zr Zr O O O O Zr O O O Zr O O Zr O Zr O Zr O O O", "tags": "111010100110101011000100100011101000011111101111011010101000010100111010111121111111212121222221221212221222122122211111211122211122221122122121111111111111111111111111111111111111", "positions_angstrom": [[3.317, 7.107, 18.205], [7.393, 8.908, 10.653], [2.691, 6.999, 12.811], [6.634, 8.382, 7.737], [3.666, 3.303, 13.195], [3.826, 2.789, 9.052], [8.319, 7.576, 10.485], [9.465, 2.589, 8.504], [0.504, 2.255, 8.041], [8.753, 3.766, 13.885], [0.063, 8.31, 11.249], [0.215, 10.23, 7.998], [6.461, 8.592, 11.958], [9.564, 5.928, 6.317], [8.039, 10.386, 10.909], [0.152, 10.073, 6.363], [1.142, 3.429, 11.071], [6.365, 1.796, 9.865], [8.408, 1.641, 6.068], [4.251, 2.934, 7.512], [5.741, 6.997, 7.738], [4.316, 0.755, 13.796], [5.97, 5.375, 7.659], [7.142, 5.053, 6.596], [7.488, 4.727, 11.638], [5.689, 0.572, 6.33], [8.088, 7.968, 7.193], [10.138, 7.206, 8.628], [0.955, 1.871, 11.541], [1.572, 8.048, 13.278], [6.199, 4.995, 10.666], [8.391, 1.663, 7.702], [4.911, 2.444, 10.251], [6.766, 9.087, 9.179], [2.854, 0.858, 6.375], [1.548, 0.157, 5.703], [4.211, 0.313, 5.66], [1.133, 0.934, 10.222], [9.878, 7.196, 10.246], [9.609, 7.184, 13.554], [5.147, 3.839, 11.055], [0.639, 4.788, 13.213], [2.276, 5.944, 11.633], [4.683, 4.481, 7.213], [0.029, 8.353, 12.9], [5.5, 7.306, 12.268], [5.589, 6.452, 10.878], [9.038, 2.23, 10.03], [3.076, 2.492, 6.45], [7.737, 1.471, 10.696], [10.324, 5.72, 10.774], [6.43, 4.784, 9.095], [10.1, 9.772, 13.596], [9.149, 4.119, 8.108], [7.558, 3.604, 12.806], [2.651, 0.53, 7.986], [3.977, 7.859, 12.372], [9.586, 7.378, 7.094], [9.504, 0.503, 5.669], [8.792, 3.213, 5.669], [6.974, 1.133, 5.479], [4.233, 1.444, 11.289], [6.045, 9.573, 6.824], [3.616, 1.748, 12.752], [5.433, 1.809, 7.366], [8.686, 4.574, 6.614], [10.112, 1.591, 12.42], [10.032, 0.901, 13.899], [0.966, 4.945, 11.646], [1.196, 0.878, 8.619], [8.559, 1.016, 14.672], [10.424, 8.464, 6.197], [8.25, 2.709, 21.754], [3.584, 3.665, 15.786], [2.034, 4.904, 20.454], [6.034, 0.96, 18.208], [9.987, 1.452, 23.532], [3.722, 4.956, 21.369], [6.089, 9.933, 19.518], [7.308, 5.271, 20.826], [6.557, 3.494, 20.956], [7.602, 6.997, 20.05], [9.93, 9.126, 21.085], [6.556, 10.016, 21.443], [6.487, 5.231, 24.921], [1.206, 2.552, 21.638], [4.738, 9.183, 25.285], [4.721, 3.14, 21.762], [4.738, 7.815, 23.815], [6.874, 2.167, 19.519], [2.982, 3.981, 23.335], [6.486, 6.699, 23.526], [9.99, 3.98, 23.338], [9.986, 5.23, 24.924], [2.985, 1.452, 23.53], [9.873, 1.677, 21.222], [4.734, 3.934, 25.286], [1.239, 9.18, 25.287], [4.827, 4.536, 19.7], [9.986, 6.7, 23.53], [8.474, 0.114, 21.6], [1.239, 3.933, 25.298], [1.236, 1.122, 25.347], [8.236, 1.126, 25.346], [0.977, 7.783, 21.404], [8.233, 6.378, 25.344], [6.494, 3.978, 23.338], [4.738, 1.124, 25.339], [3.733, 6.854, 20.774], [4.737, 2.565, 23.814], [6.494, 9.228, 23.332], [1.661, 3.015, 19.618], [1.236, 7.814, 23.812], [1.236, 6.376, 25.345], [8.237, 7.817, 23.813], [1.88, 7.041, 19.746], [6.341, 4.077, 16.81], [9.979, 9.814, 16.601], [0.696, 6.882, 15.967], [3.065, 9.259, 20.048], [9.987, 10.477, 24.918], [2.847, 0.148, 21.508], [0.837, 10.547, 21.675], [4.507, 2.199, 18.029], [2.988, 6.7, 23.53], [6.489, 10.48, 24.917], [9.989, 9.229, 23.331], [8.381, 7.932, 21.722], [4.756, 8.271, 19.336], [6.222, 7.198, 18.435], [1.236, 2.567, 23.821], [8.239, 2.569, 23.819], [2.986, 10.476, 24.917], [8.242, 3.934, 25.296], [2.397, 3.926, 18.0], [8.282, 7.796, 16.347], [2.986, 5.229, 24.922], [6.49, 1.451, 23.527], [9.965, 0.372, 19.642], [4.738, 6.377, 25.348], [8.24, 9.183, 25.288], [4.439, 4.09, 17.726], [2.986, 9.228, 23.33], [9.209, 8.184, 19.339], [4.575, 4.681, 14.3], [1.128, 1.647, 17.844], [7.486, 2.137, 12.15], [6.916, 6.249, 16.76], [2.709, 1.266, 19.813], [1.277, 8.798, 18.31], [4.452, 9.89, 17.748], [0.442, 4.206, 16.161], [9.76, 4.519, 17.832], [8.283, 5.806, 18.337], [4.523, 10.299, 15.473], [10.167, 3.16, 19.465], [2.53, 10.484, 18.166], [4.809, 0.33, 21.819], [3.273, 8.678, 15.598], [9.657, 0.9, 17.787], [1.856, 2.622, 16.11], [2.06, 1.363, 12.598], [6.12, 9.064, 15.281], [8.848, 2.659, 17.142], [8.5, 5.081, 15.989], [7.858, 9.789, 15.718], [0.44, 6.137, 18.566], [5.738, 6.278, 13.491], [2.871, 0.808, 16.294], [7.542, 2.923, 15.602], [6.33, 3.6, 13.931], [7.799, 10.524, 17.585], [10.104, 7.906, 17.456], [0.56, 1.596, 14.932], [2.838, 6.971, 16.175], [4.782, 5.946, 16.246], [10.048, 5.521, 14.651], [6.249, 1.229, 16.059], [3.027, 6.118, 14.17], [5.972, 8.037, 20.976]]}, "run_times": ["melt and quench of 2 cells with the learned potential PET-MAD, 64 runs (180 atoms): 3,702 to 5,894 s each on 4 vCPUs (AMD EPYC, Intel Xeon).", "r²SCAN relaxation, 128 runs (180 atoms): 91 to 1,520 s each on 16 vCPUs (AMD EPYC, Intel Xeon).", "HSE06 single point, 4 runs (180 atoms): 464 to 622 s each on 16 vCPUs (AMD EPYC)."]}